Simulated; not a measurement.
{"formula": "CrB2", "space_group": "P6/mmm", "property": "sound speeds, the Debye temperature, and rough estimates of the thermal conductivity", "method": {"name": "Christoffel's equation for sound, starting from the crystal as relaxed in revPBE+D3", "program": "dft", "run_in": "revPBE+D3", "by_quantity": ["Debye temperature, longitudinal speed of sound, transverse speed of sound: revPBE+D3, from the elastic constants"], "in_general": "The elastic constants, from strained cells in the ground state's own method, give the speeds and the Debye temperature. Cahill's model gives the conductivity of a glass, and Slack's formula a rough one for the crystal, with no scattering calculated and the anharmonicity guessed from Poisson's ratio. In our test on 51 measured crystals, with r²SCAN's elastic constants, Slack's was typically off by a factor of 2.6, either way. The ground state's own program gives the stresses. Our own scripts fit the elastic constants to them, and apply the published formulas."}, "values": {"longitudinal_sound_speed_of_a_polycrystal_in_km/s": 10.13, "shear_sound_speed_of_a_polycrystal_in_km/s": 6.23, "Debye_mean_of_the_sound_speeds_in_km/s": 6.85, "highest_sound_speed_in_any_direction_in_km/s": 10.91, "lowest_sound_speed_in_any_direction_in_km/s": 5.75, "acoustic_impedance_of_a_polycrystal_in_MRayl": 55.9, "Debye_temperature_from_the_elastic_constants_in_K": 1047, "least_lattice_thermal_conductivity_at_300_K_by_Cahill's_model_in_W/(m_K)": 1.9, "lattice_thermal_conductivity_at_300_K_by_Slack's_formula_in_W/(m_K)": null}, "structure": {"cell": {"a": 2.923, "c": 2.992}, "sites": [["Cr", "1a", 0, 0, 0], ["B", "2d", "1/3", "2/3", 0.5]], "relaxed_in": "revPBE+D3", "starting_structure": "a measured one from the Crystallography Open Database"}, "notes_on_the_results": {"notes": ["Sound, from the elastic constants by the DFT code's revPBE+D3: in a polycrystal 10.13 km/s lengthwise and 6.23 in shear, from a bulk modulus of 280 GPa, a shear modulus of 215 GPa and a density of 5.52 g/cm³. Its acoustic impedance is 55.9 MRayl.", "The three waves' speeds in km/s are 10.91, 6.79 and 5.75 along a; 9.27, 5.75 and 5.75 along c. Over all directions they range from 5.75 to 10.91.", "Debye temperature: 1047 K, from a mean speed of 6.85 km/s, which is over the single crystal's directions and weights the slowest waves most.", "Cahill's model gives 1.90 W/(m K) at 300 K for the conductivity that its lattice would have as a glass, which is roughly the least that it could have.", "In revPBE+D3 it is a metal, whose electrons carry and scatter heat, so Slack's estimate is left out."]}, "run_times": {"this_calculation": ["revPBE+D3 relaxation in a fixed cell for the elastic constants, 7 runs (12 atoms, 3,864 k-points, spin-polarised): from 44 s (3 steps) to 4.9 min (5 steps) on 16 vCPUs (AMD EPYC), summing to 20 min."]}}